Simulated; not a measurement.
{"material": "Pm-3m YbHg(110) on C2/m Ta₂Te₃(20-1)", "family": "joints between two conductors", "design": {"substrate": "Ta2Te3", "film": "YbHg", "fit": 1}, "method": "One abrupt interface between two stoichiometric slabs in vacuum, at 0 K, with the film strained to the substrate. Indices are on the axes of each space group's standard setting. Each crystal was relaxed beforehand in r²SCAN+rVV10 in VASP. The learned potential PET-MAD ranked its faces and endings, and with D3 chose the arrangement, and but for magnetic metals and some other magnets set the film's thinning and inner displacements and each slab's far face, which DFT holds as they are. r²SCAN+rVV10 in our DFT code (PAW, 480 eV, dipole correction) relaxed up to 6 Å on each side of the interface, and the same atoms of each slab alone, for up to three pairs of endings. The values are those of the pair with the highest work of separation less the cost of its two cuts, which is the potential's less what the bare slabs gain in DFT.", "check_against_measurements": {"summary": "The works were compared with published values for 30 pairs. The 6 pairs of solid elements, whose values rest on estimated surface energies, were 0.27 J/m² off (root mean square), but the 24 of a metal on a carbide, nitride or boride, mostly measured as liquid drops and then raised by 28% (the median by which the solid metals' calculated surface energies exceed their liquids' measured surface tensions), were 1.3 J/m² too high on average, and their differences hardly beat predicting none (1.15 against 1.26 J/m²). The work functions of 41 faces, nearly all of elements, were 0.31 eV off, and 0.11 eV too low on average. Works between other compounds, and the distance, are unchecked. About a fifth of the library was added after this comparison: most of its magnets, ordered alloys and semimetals, every crystal of over 24 atoms, and those with Pr, Nd or a noble gas.", "properties": {"work of separation": {"bar": "missed, with an error in a change of 1.18 J/m², against a bar of 0.45 and 1.44 for predicting no change", "least_change_taken_as_resolved": "1.45 J/m²"}, "contact potential": {"bar": "missed, with an error in a change of 0.41 eV, against a bar of 0.30 and 0.82 for predicting no change", "least_change_taken_as_resolved": "0.45 eV"}}}, "warnings": ["Nothing tests how far the two crystals would react in time, or whether this interface could be grown. Other faces, endings or oxygen contents can give very different values."], "substrate": {"formula": "Ta2Te3", "space_group": "C2/m", "lattice_lengths_A": [14.65, 3.519, 12.299], "face": "(20-1)", "cells_in_the_ending": 1, "outer_planes_before_relaxing": "Te, Te₂ at 0.8 Å, Ta at 1.9 Å, Ta at 2.3 Å", "on_the_relaxed_bare_face": "each element's outermost atom lies at a depth of 0.0 Å for Te and 2.0 Å for Ta", "bare_work_function_eV": 4.83}, "film": {"formula": "YbHg", "space_group": "Pm-3m", "lattice_lengths_A": [3.637, 3.637, 3.637], "face": "(110)", "cells_in_the_ending": 1, "outer_planes_before_relaxing": "YbHg, YbHg at 2.6 Å", "on_the_relaxed_bare_face": "each element's outermost atom lies at a depth of 0.0 Å for Yb and 0.1 Å for Hg", "note": "The lattice lengths are the unstrained crystal's, and the bare levels the strained film's.", "bare_work_function_eV": 3.48}, "fit": "4 cells of YbHg(110) on 2 of Ta₂Te₃(20-1), with [001] along [010], in 72.3 Å² and 80 atoms; the film is strained by −0.2% and −3.2% in the plane and +1.8% along its normal", "values": {"work_of_separation_J_per_m2": 1.15, "shortest_distance_across_A": 2.92, "contact_potential_eV": -1.35}, "standard_errors": {}, "definitions": {"work_of_separation_J_per_m2": "The energy to part the interface into two relaxed slabs, with the film still strained.", "shortest_distance_across_A": "The shortest distance between an atom of the substrate and one of the film.", "contact_potential_eV": "The film's work function less the substrate's, on the bare faces that join."}, "search": ["the learned potential PET-MAD, with D3's dispersion, relaxed 32 placings, and has a work of separation of 1.30 J/m² for this one", "Ta₂Te₃ ends, before relaxing and in one cell of its face, in Te, Te₂ at 0.8 Å, Ta at 1.9 Å, Ta at 2.3 Å", "YbHg ends, before relaxing and in one cell of its face, in YbHg, YbHg at 2.6 Å", "the potential has no spin, and was given Ca in place of Yb"], "other_endings": [], "bonding": "shortest distance across 2.92 Å (Hg–Te, the film's atom first); contacts within 1.17 times their covalent radii and 0.7 Å of both atoms' shortest: Hg–Te 1.4 per nm² at 2.92 Å, Yb–Te 13.8 per nm² at 3.08–3.43 Å", "structure": {"cell_A": [[3.519, 0.0, 0.0], [0.0, 20.54, 0.0], [0.0, 0.0, 40.32]], "symbols": "Te Te Te Ta Ta Ta Ta Te Te Te Te Te Te Ta Ta Ta Ta Te Te Te Te Te Te Ta Ta Ta Ta Te Te Te Te Te Te Ta Ta Ta Ta Te Te Te Yb Hg Yb Hg Yb Hg Yb Hg Yb Hg Yb Hg Yb Hg Yb Hg Yb Hg Yb Hg Yb Hg Yb Hg Yb Hg Yb Hg Yb Hg Yb Hg Yb Hg Yb Hg Yb Hg Yb Hg", "substrate_atoms": 40, "positions_from_the_learned_potential_A": [[0.0, 6.8, 7.36], [1.76, 10.09, 8.12], [1.76, 3.22, 8.2], [1.76, 5.85, 9.31], [3.52, 8.4, 9.65], [1.75, 1.07, 10.03], [3.52, 3.63, 10.34], [0.0, 6.24, 11.44], [1.75, 9.65, 11.56], [1.76, 2.7, 12.28], [1.76, 7.18, 14.71], [1.75, 0.27, 15.38], [3.51, 3.68, 15.48], [3.52, 6.27, 16.66], [1.76, 8.84, 16.93], [3.51, 1.53, 17.29], [1.75, 4.13, 17.6], [1.75, 6.74, 18.78], [0.01, 10.11, 18.8], [3.52, 3.19, 19.57], [1.76, 17.07, 7.36], [3.52, 20.36, 8.12], [0.0, 13.49, 8.2], [3.52, 16.12, 9.31], [1.76, 18.67, 9.65], [3.51, 11.34, 10.03], [1.76, 13.9, 10.34], [1.76, 16.51, 11.44], [3.51, 19.92, 11.56], [0.0, 12.97, 12.28], [3.52, 17.46, 14.71], [0.0, 10.54, 15.37], [1.76, 13.96, 15.48], [1.76, 16.54, 16.69], [3.52, 19.11, 16.93], [1.76, 11.8, 17.27], [3.52, 14.38, 17.6], [0.01, 16.99, 18.83], [1.75, 20.37, 18.79], [1.76, 13.37, 19.56], [1.83, 0.4, 32.96], [0.06, 18.37, 32.68], [1.83, 18.36, 30.05], [0.07, 0.39, 30.25], [1.83, 0.39, 27.38], [0.07, 18.36, 27.38], [1.83, 18.32, 24.7], [0.08, 0.36, 24.58], [1.86, 0.44, 21.81], [0.08, 18.4, 22.15], [1.83, 15.8, 32.96], [0.06, 13.24, 32.68], [1.83, 13.23, 30.05], [0.07, 15.8, 30.25], [1.83, 15.8, 27.38], [0.07, 13.23, 27.38], [1.82, 13.24, 24.77], [0.07, 15.8, 24.21], [1.82, 15.88, 21.38], [0.05, 13.22, 22.32], [1.83, 10.67, 32.96], [0.06, 8.1, 32.68], [1.83, 8.09, 30.05], [0.07, 10.66, 30.25], [1.83, 10.66, 27.38], [0.07, 8.09, 27.38], [1.82, 8.11, 24.65], [0.06, 10.66, 24.32], [1.8, 10.6, 21.48], [0.06, 7.93, 22.06], [1.83, 5.53, 32.96], [0.06, 2.97, 32.68], [1.83, 2.96, 30.05], [0.07, 5.53, 30.25], [1.83, 5.53, 27.38], [0.07, 2.96, 27.38], [1.83, 2.98, 24.89], [0.07, 5.54, 24.36], [1.82, 5.29, 21.5], [0.09, 2.91, 22.55]], "relaxed_positions_A": [[0.0, 6.8, 7.36], [1.76, 10.09, 8.12], [1.76, 3.22, 8.2], [1.76, 5.85, 9.31], [3.52, 8.4, 9.65], [1.75, 1.07, 10.03], [3.52, 3.63, 10.34], [0.0, 6.24, 11.44], [1.75, 9.65, 11.56], [1.76, 2.7, 12.28], [1.76, 7.18, 14.71], [1.76, 0.22, 15.4], [3.52, 3.62, 15.48], [3.52, 6.25, 16.65], [1.76, 8.83, 16.96], [3.52, 1.5, 17.3], [1.76, 4.12, 17.59], [1.76, 6.72, 18.78], [0.01, 10.09, 18.86], [3.52, 3.21, 19.55], [1.76, 17.07, 7.36], [3.52, 20.36, 8.12], [0.0, 13.49, 8.2], [3.52, 16.12, 9.31], [1.76, 18.67, 9.65], [3.51, 11.34, 10.03], [1.76, 13.9, 10.34], [1.76, 16.51, 11.44], [3.51, 19.92, 11.56], [0.0, 12.97, 12.28], [3.52, 17.46, 14.71], [0.01, 10.51, 15.41], [1.76, 13.9, 15.54], [1.76, 16.52, 16.69], [3.52, 19.11, 16.97], [1.77, 11.75, 17.32], [3.52, 14.38, 17.66], [0.01, 17.01, 18.86], [1.76, 20.38, 18.84], [1.77, 13.34, 19.59], [1.82, 0.34, 32.8], [0.06, 18.31, 32.52], [1.82, 18.3, 29.88], [0.06, 0.33, 30.09], [1.82, 0.33, 27.22], [0.06, 18.3, 27.22], [1.82, 18.26, 24.6], [0.06, 0.3, 24.58], [1.84, 0.35, 21.89], [0.07, 18.33, 22.1], [1.82, 15.74, 32.8], [0.06, 13.17, 32.52], [1.82, 13.17, 29.88], [0.06, 15.74, 30.09], [1.82, 15.73, 27.22], [0.06, 13.17, 27.22], [1.81, 13.18, 24.69], [0.06, 15.73, 24.19], [1.81, 15.86, 21.37], [0.04, 13.18, 22.27], [1.82, 10.61, 32.8], [0.06, 8.04, 32.52], [1.82, 8.03, 29.88], [0.06, 10.6, 30.09], [1.82, 10.6, 27.22], [0.06, 8.03, 27.22], [1.81, 8.04, 24.54], [0.05, 10.6, 24.35], [1.8, 10.56, 21.54], [0.05, 7.92, 22.02], [1.82, 5.47, 32.8], [0.06, 2.9, 32.52], [1.82, 2.9, 29.88], [0.06, 5.47, 30.09], [1.82, 5.46, 27.22], [0.06, 2.9, 27.22], [1.82, 2.92, 24.78], [0.06, 5.48, 24.39], [1.81, 5.31, 21.56], [0.07, 2.85, 22.44]], "largest_force_eV_per_A": 0.079}, "run_times": ["structure search with the learned potential PET-MAD and D3 (80 atoms): 108 s on 16 vCPUs (Intel Xeon).", "r²SCAN+rVV10 relaxation of a slab in our DFT code, 2 runs (40 to 80 atoms): 518 to 3,773 s each on 16 vCPUs (AMD EPYC).", "r²SCAN+rVV10 single point of a slab in our DFT code, 2 runs (40 to 80 atoms): 840 to 2,104 s each on 16 vCPUs (AMD EPYC, Intel Xeon).", "r²SCAN+rVV10 relaxation of a slab in our DFT code (40 atoms): 99 s on 16 vCPUs (AMD EPYC).", "r²SCAN+rVV10 single point of a slab in our DFT code (40 atoms): 47 s on 16 vCPUs (AMD EPYC)."]}